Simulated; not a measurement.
{"formula": "Mg5Rh6P", "space_group": "Immm", "property": "orbital make-up of the electronic states", "method": {"name": "r²SCAN, with Löwdin's projections of the states", "program": "our DFT code", "known_error": "In our tests on 61 crystals, our DFT code and VASP agreed within 0.05 eV on a centre and 1 point on a share nine times in ten, but another choice of orbitals often changes a share by 10 to 60% of itself, and typically moves a centre by 0.1 eV, or by 0.3 for an early metal's d and 0.7 for a metal's p."}, "notes": ["Our DFT code projects the states on free atoms' orbitals, made orthogonal by Löwdin's method, and our own script averages over energy, so counts and shares are approximate.", "A shell's centre is the mean energy of the middle 80% of its filled states, over all its element's atoms, and its marks are the means around their 10% and 90% points. Its count includes its share of the bonds, so a formally empty shell has one too.", "Energies are from the Fermi level, and states are counted down to −12 eV, or −17 for P 3p. A shell may have gaps between its marks, so its centre is a mean and needn't be a level. Weight in a distant band can pull a mark far out, and the centre too.", "Densities of states are of both spins, and are converged to about 5%, except beside narrow peaks and in dips. Those at the Fermi level are averaged over about 0.1 eV, so beside a steep edge they take in its tail.", "The rest of the states lies in shells that aren't named, such as most elements' outer s, or in no orbital, as between the atoms. Most metals' empty p shells aren't projected on, so their neighbours' counts and shares take in part of that weight."], "structure": {"cell": {"a": 4.312, "b": 6.147, "c": 12.834}, "sites": [["Mg", "2a", 0, 0, 0], ["Mg", "4i", 0, 0, 0.3203], ["Mg", "4j", 0.5, 0, 0.1637], ["Rh", "4h", 0, 0.2232, 0.5], ["Rh", "8l", 0, 0.2659, 0.1552], ["P", "2d", 0.5, 0, 0.5]], "relaxed_in": "r²SCAN", "starting_structure": "a calculated one from the Alexandria database"}, "values": {"filled_shells": {"Rh 4d": {"electrons_per_atom": 8.7, "centre_eV": -2.25, "lower_mark_eV": -4.1, "upper_mark_eV": -0.8}, "P 3p": {"electrons_per_atom": 3.5, "centre_eV": -5.22, "lower_mark_eV": -6.5, "upper_mark_eV": -1.4}}, "states_at_the_fermi_level_per_eV_per_atom": 0.3, "mean_states_per_eV_per_atom_in_ranges_from_the_fermi_level": {"−1.5 to 0 eV": 0.99, "−0.3 to 0 eV": 0.34, "0 to 0.3 eV": 0.29, "0 to 1.5 eV": 0.3}, "shares_at_the_fermi_level_percent": {"Rh 4d": 66, "P 3p": 5, "the rest": 28}, "states_at_the_fermi_level_per_eV_per_atom_of_its_element": {"Rh 4d": 0.39, "P 3p": 0.2}}, "ground_state": {"method": "r²SCAN", "program": "our DFT code", "energy_above_hull_meV_per_atom": 0, "magnetic_order": "none"}, "notes_on_the_results": {"notes": ["Within 1.5 eV of the Fermi level the density of states, per eV and atom and averaged over about 0.1 eV, is highest (1.59) at the lower end of that range. Within 1.5 eV of the Fermi level it is lowest (0.17) at +0.60 eV."]}, "run_times": {"this_property": ["Our DFT code, r²SCAN single point with density of states (12 atoms, 9×9×9 k-mesh, 16×16×16 k-mesh for the density of states): 46 s on 16 vCPUs (AMD EPYC)."]}}